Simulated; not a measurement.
{"formula": "BaCoO3", "space_group": "C2", "property": "a calculation that gave no result", "of": {"calculation": "magnetocrystalline anisotropy", "settings": {"functional": "r2SCAN", "self-consistent": false}}, "method": {"name": "magnetocrystalline anisotropy, for the crystal as relaxed in r²SCAN+U (U = 2.3 eV on Co)", "program": "dft"}, "notes": ["The remaining notes are on the crystal's structure and ground state.", "In our tests on oxides, the gap in r²SCAN with a U missed measured ones by 0.5 eV on average, and was about as often too wide as too narrow.", "r²SCAN+U can choose the wrong magnetic order, or give one to a crystal that really has none.", "With a U, an order of the d orbitals can distort a crystal far more than it really does."], "caution": "The crystal's structure or ground state is in some doubt; see the notes after the results.", "structure": {"cell": {"a": 9.742, "b": 5.661, "c": 7.618, "beta": 114.44}, "sites": [["Ba", "2a", 0, 0, 0], ["Ba", "4c", 0.2207, 0.0027, 0.663], ["Co", "2b", 0, 0.5053, 0.5], ["Co", "4c", 0.1179, 0.5072, 0.8544], ["O", "2a", 0, 0.4899, 0], ["O", "4c", 0.0137, 0.7227, 0.3247], ["O", "4c", 0.0152, 0.2885, 0.3279], ["O", "4c", 0.2051, 0.5025, 0.6789], ["O", "4c", 0.2492, 0.2304, 0.9942]], "relaxed_in": "r²SCAN+U (U = 2.3 eV on Co)", "starting_structure": "a calculated one from the Open Quantum Materials Database"}, "ground_state": {"method": "r²SCAN+U", "program": "dft", "energy_above_hull_meV_per_atom": 46, "magnetic_order": "ferrimagnetic"}, "notes_on_the_results": {"notes": ["The anisotropy is not settled, since the spins' response to spin–orbit coupling comes out unstable. An unstable response may be the method's fault, or the calculated collinear order may be no minimum.", "The remaining notes are on the crystal's structure and ground state.", "The crystal's relaxation began in space group R-3m with 15 atoms in the primitive cell, and didn't keep that symmetry.", "The crystal lies 46 meV per atom above another structure of this formula, one from the Materials Project in space group P6_3/mmc."]}, "run_times": {"this_calculation": ["r²SCAN single point with force-theorem magnetic anisotropy, stopped by an error, 3 runs (15 atoms, 84 k-points, spin-polarised): 72 s to 1.8 min each on 16 vCPUs (Intel Xeon), summing to 4.3 min."]}}